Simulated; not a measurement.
{"formula": "Cr2P3O10", "space_group": "P2_1/m", "property": "orbital make-up of the electronic states", "method": {"name": "r²SCAN+U (U = 1 eV on Cr), with Löwdin's projections of the states", "program": "our DFT code", "known_error": "In our tests on eleven compounds of Cr to Ni, VASP's U, which acts on other orbitals than our DFT code's, gave the d states 1 to 9 points more of the valence edge, in one made the lowest empty state another band's, and moved the d states' centre up by up to 0.4 eV and the anion's p down by up to 0.6 in the five where those were compared, while another choice of orbitals often changes a share by 10 to 60% of itself."}, "notes": ["Our DFT code projects the states on free atoms' orbitals, made orthogonal by Löwdin's method, and our own script averages over energy, so counts and shares are approximate.", "A shell's centre is the mean energy of the middle 80% of its filled states, over all its element's atoms, and its marks are the means around their 10% and 90% points. Its count includes its share of the bonds, so a formally empty shell has one too.", "Energies are from the Fermi level, and states are counted down to −12 eV. A shell may have gaps between its marks, so its centre is a mean and needn't be a level. Weight in a distant band can pull a mark far out, and the centre too.", "The U lowers the filled states of the shell that it acts on and raises the empty ones, so these figures depend on its size.", "Densities of states are of both spins, and are converged to about 5%, except beside narrow peaks and in dips. Those at the Fermi level are averaged over about 0.1 eV, so beside a steep edge they take in its tail.", "The rest of the states lies in shells that aren't named, such as most elements' outer s, or in no orbital, as between the atoms. Most metals' empty p shells aren't projected on, so their neighbours' counts and shares take in part of that weight.", "The remaining notes are on the crystal's structure and ground state.", "r²SCAN+U can choose the wrong magnetic order, or give one to a crystal that really has none."], "caution": "Some of these results are doubtful; see the notes after them.", "structure": {"cell": {"a": 4.661, "b": 8.385, "c": 8.953, "beta": 98.6}, "sites": [["Cr", "4f", 0.0556, 0.0694, 0.3264], ["P", "2e", 0.326, 0.25, 0.8114], ["P", "2e", 0.4782, 0.25, 0.142], ["P", "2e", 0.6053, 0.25, 0.534], ["O", "2e", 0.2952, 0.25, 0.4442], ["O", "2e", 0.5269, 0.25, 0.9681], ["O", "2e", 0.5767, 0.25, 0.707], ["O", "2e", 0.7951, 0.25, 0.225], ["O", "4f", 0.1577, 0.0993, 0.7889], ["O", "4f", 0.2298, 0.5972, 0.493], ["O", "4f", 0.3252, 0.0974, 0.1721]], "relaxed_in": "r²SCAN+U (U = 1 eV on Cr)", "starting_structure": "a calculated one from the Materials Project"}, "values": {"filled_shells": {"Cr 3d": {"electrons_per_atom": 4.1, "centre_eV": -3.65, "lower_mark_eV": -7.7, "upper_mark_eV": -1.3}, "P 3p": {"electrons_per_atom": 0.9, "centre_eV": -8.4, "lower_mark_eV": -10.3, "upper_mark_eV": -5.1}, "O 2p": {"electrons_per_atom": 4.8, "centre_eV": -6.26, "lower_mark_eV": -9.5, "upper_mark_eV": -3.8}}, "states_at_the_fermi_level_per_eV_per_atom": 0.18, "mean_states_per_eV_per_atom_in_ranges_from_the_fermi_level": {"−1.5 to 0 eV": 0.044, "−0.3 to 0 eV": 0.22, "0 to 0.3 eV": 0.22, "0 to 1.5 eV": 0.13}, "shares_at_the_fermi_level_percent": {"Cr 3d": 73, "O 2p": 17, "P 3p": 2, "the rest": 9}, "states_at_the_fermi_level_per_eV_per_atom_of_its_element": {"Cr 3d": 0.97, "P 3p": 0.014, "O 2p": 0.045}}, "ground_state": {"method": "r²SCAN+U", "program": "our DFT code", "energy_above_hull_meV_per_atom": 62, "magnetic_order": "antiferromagnetic"}, "notes_on_the_results": {"notes": ["What a shell has below the lowest energy that is counted, as in the 2s bands of N, O and F, is left out, so its count can be short. That limit may run through a band here, so the marks and centres of P 3p may depend on it.", "Within 1.5 eV of the Fermi level the density of states, per eV and atom and averaged over about 0.1 eV, is highest (0.54) at +1.10 eV. It stays above half of that from +0.98 to +1.23 eV. Unaveraged, it is under 0.002, as in a gap or a very light band, from about −2.17 to −0.27 eV.", "The remaining notes are on the crystal's structure and ground state.", "The electrons with a U may settle in several states, and this is the lowest that a search found in this cell.", "The ground state's Fermi level lies about 0.2 eV above a gap of about 1.9 eV, with 4 electrons between them for every 60 atoms, and about 0.3 eV below a gap of about 0.7 eV, with 4 holes between them for every 60 atoms.", "The crystal comes out as a metal with its U, which suits insulators: a U favours moments, and an order of charges or orbitals that would open a gap can be missed."]}, "run_times": {"this_property": ["Our DFT code, r²SCAN+U single point with density of states (60 atoms, 80 k-points, 8×8×8 k-mesh for the density of states, spin-polarised): 7.4 min on 16 vCPUs (AMD EPYC)."]}}